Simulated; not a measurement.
{"formula": "NiRhRuO6", "space_group": "P-31c", "property": "altermagnetism and spin splitting", "method": {"name": "r²SCAN+U (U = 2.4 eV on Ni)", "program": "dft", "known_error": "Its classing of a given order agreed with a second analysis for all 137 antiferromagnets in our tests, and r²SCAN overstated the largest splitting by 40% in the one metal that we set against photoemission (Yang et al., arXiv:2405.12575)."}, "notes": ["These values belong to the calculated collinear order, which may well not be the real one, and another order would have others.", "The remaining notes are on the crystal's structure and ground state.", "The ground state leaves out spin–orbit coupling, which is strong on Rh and Ru, and can change or remove the moments, and with them the order and any gap.", "r²SCAN+U can choose the wrong magnetic order, or give one to a crystal that really has none."], "caution": "The crystal's structure or ground state is in some doubt; see the notes after the results.", "structure": {"cell": {"a": 5.031, "c": 8.61}, "sites": [["Ni", "2b", 0, 0, 0], ["Rh", "2c", "1/3", "2/3", 0.25], ["Ru", "2d", "2/3", "1/3", 0.25], ["O", "12i", 0.0018, 0.3468, 0.6284]], "relaxed_in": "r²SCAN+U (U = 2.4 eV on Ni)", "starting_structure": "a calculated one from the Alexandria database"}, "values": {"is_altermagnet": true, "largest_spin_moment_within_a_sphere_μB": 1.66, "wave_type": "g", "mean_splitting_in_the_top_1_eV_of_filled_states_eV": 0.012, "mean_splitting_in_the_bottom_1_eV_of_empty_states_eV": 0.004, "largest_splitting_in_those_filled_states_eV": 0.078, "is_clearly_below_other_sorts_of_order": false, "best_other_order_less_best_altermagnet_meV_per_magnetic_atom": null}, "ground_state": {"method": "r²SCAN+U", "program": "dft", "energy_above_hull_meV_per_atom": 97, "magnetic_order": "antiferromagnetic", "kind_of_order_is_decided_in_this_method": false}, "notes_on_the_results": {"notes": ["In the calculated order, spins are parallel out to 2.90 Å, and opposed in half of the Ni–Rh pairs at 3.62 Å and in half of the Ni–Ru pairs at 3.62 Å. The real crystal's pattern can be another.", "It is an altermagnet, of g-wave type. No translation or inversion takes one spin's atoms to the other's, but a glide reflection does. So the two spins' bands are split, with a sign that changes across four surfaces through Γ. Of the orders that were searched, the best that isn't an altermagnet came out no higher than it. That compares the best order of each sort on the structure and k-points of the search's rougher runs, and so leaves out what each gains by relaxing. An order that alternates from cell to cell is no altermagnet. For each of the 3 distinct ways to double the cell, the one that is most like this order was also run, with no atom moved from this order's own relaxed structure. The lowest of those, which alternates across the (001) planes, lies 23 meV per Ni or Rh or Ru atom higher.", "The splittings leave out spin–orbit coupling, and are between each band and the same band of the other spin at its k-point. A mean splitting is over a mesh of 1,009 k-points that is skewed to keep off the planes where symmetry allows no splitting. The largest splitting found in the top 1 eV of the filled states is 0.078 eV, between −0.68 and −0.60 eV from the valence top, at a point near k = (0.5, −0.17, 0.17). Bands are paired in order of energy, which understates a splitting where they cross. Here k is in the reciprocal axes of the conventional cell.", "The remaining notes are on the crystal's structure and ground state.", "The magnetic order is undecided, since the lowest states are too close to rank with confidence.", "In its magnetic order, a distortion shifts atoms by up to 0.05 Å, which is averaged out in the structure that is given.", "The crystal has moments on Rh and Ru, which have no U, and in our tests on such compounds so narrow a gap in r²SCAN+U was typically a seventh of HSE06's."]}, "run_times": {"this_property": ["r²SCAN+U single point with band energies (18 atoms, 320 k-points, bands at 504 k-points, spin-polarised): 1.8 min on 16 vCPUs (AMD EPYC).", "r²SCAN+U single point, 4 runs (spin-polarised): from 18 s (18 atoms, 144 k-points) to 60 s (36 atoms, 72 k-points) on 16 vCPUs (AMD EPYC), summing to 2.3 min.", "Together these used 64 vCPU-minutes."]}}